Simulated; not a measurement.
{"formula": "ZrNbCo", "space_group": "Fmmm", "property": "optical response and colour of a metal", "method": {"name": "r²SCAN", "program": "dft", "known_error": "In our tests on 21 metals, its reflectance near 633 nm missed the measured one by 4 percentage points in the median, but by 19 to 28 in copper, TiN and AuAl₂, and in an earlier test by 38 in VN."}, "notes": ["The spectrum is that of independent particles, without local fields or spin–orbit coupling. The free electrons' damping isn't calculated, but taken as 0.1 eV. The transitions between bands are smeared by 0.1 eV, and their lifetimes, which would smooth peaks and dips, are left out.", "A reflectance is a flat surface's at normal incidence, and the colour is that of its mirror reflection in daylight. They and ε are means over polarisations. The film is free-standing and has that mean ε, and the sunlight is AM1.5G. The sphere is far smaller than the wavelength, and a value for a range is a mean over photon energy.", "The lowest plasmon is taken as the first energy at which ε₁ rises through zero with an ε₂ under 2, or under 5 if that zero is sharp. The strongest peak of energy loss can lie far higher. Over 8 eV ε₁ often grazes zero, so the plasmon can be many eV wide, and another zero could have counted. Its energy hasn't been tested against measurement.", "The remaining notes are on the crystal's structure and ground state.", "r²SCAN puts the magnetic metals Cr, Fe and Co too low in energy beside many of their compounds, so one that has been made can seem unstable, most of all where that element is among its competing phases."], "structure": {"cell": {"a": 5.212, "b": 8.663, "c": 8.829}, "sites": [["Zr", "8h", 0, 0.1667, 0], ["Nb", "8i", 0, 0, 0.3379], ["Co", "8f", 0.25, 0.25, 0.25]], "relaxed_in": "r²SCAN", "starting_structure": "a calculated one from the Alexandria database"}, "values": {"unscreened_plasma_energy_of_free_electrons_eV": 3.24, "least_unscreened_plasma_energy_over_polarisations_eV": 2.93, "polarisation_of_plasmon_and_onset": "along b", "lowest_plasmon_eV": 10.29, "interband_onset_eV": null, "reflectance_percent": {"450 nm": 57, "550 nm": 59, "633 nm": 63, "650 nm": 63}, "permittivity_at_633_nm": {"ε1": -5.0, "ε2": 29}, "interband_ε2": {"0.5 eV": 109, "0.75 eV": 72, "1 eV": 53, "1.25 eV": 46, "1.5 eV": 40, "2 eV": 28, "3 eV": 21, "5 eV": 11}, "plasmonic_quality_−ε1/ε2_at_633_nm": 0.17, "colour_CIELAB": {"L*": 82, "a*": 3, "b*": 2, "C*": 3}, "sunlight_absorbed_by_an_opaque_piece_percent": 36, "daylight_through_a_10_nm_film_percent": 17, "width_of_hyperbolic_range_eV": 0.0, "absorption_of_a_small_sphere_in_water_um2_per_um3": {"400 to 700 nm": 11, "700 to 1350 nm": 3.4}, "mean_interband_ε2_from_800_to_2500_nm": 59}, "ground_state": {"method": "r²SCAN", "program": "dft", "energy_above_hull_meV_per_atom": 106, "magnetic_order": "none"}, "notes_on_the_results": {"notes": ["The free electrons' plasma energy is 3.24 eV (2.9 along a, 3.5 along b and 3.2 along c). The plasmon is given for light polarised along b, where the crystal conducts best. That polarisation's ε₁ first rises through zero at 1.22 eV, but with an ε₂ of 44 that is too damped to count as a plasmon. The lowest zero that is sharp, or has little loss, is the plasmon at 10.29 eV.", "For light polarised along b, the ε₂ of the transitions between bands is already over 1 at 0.3 eV, the lowest energy that is looked at, so no onset is given. A clear window, in which it stays under 1 just above the plasmon, is looked for only where the plasmon lies under 5 eV.", "At 633 nm, depending on the polarisation, it reflects 65% along a, 61% along b and 62% along c, a contrast of 3 points by the unrounded values.", "The absorption of a small sphere of it in water has no strong, clear peak between 0.5 and 5 eV, but rises to 49 μm² per μm³ by 5 eV. The sphere's plasmon needs ε₁ near −3.5 and a small ε₂.", "From 1.15 eV to 1.37 eV, ε₁ is negative for one polarisation and positive for another, and that is the widest of several such stretches. But to count as hyperbolic it has to be larger in size than ε₂ in both, and no such range is 0.05 eV wide. Within that stretch it comes nearest at 1.28 eV, where ε is −0.70 + 49i along a, 0.53 + 43i along b and −8.8 + 45i along c."]}, "run_times": {"this_property": ["r²SCAN single point with independent-particle optics (6 atoms, 9×9×9 k-mesh, 104 bands, k·p interpolation between the k-points): 80 s on 4 vCPUs (AMD EPYC)."]}}